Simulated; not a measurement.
{"fragment": "AlH(CH3)", "formula": "AlCH4", "covered_by": "CH3*, 5 in the cell, or 5.3 a nm²", "face": "NiAl(110)", "about": "Part of a network of reactions for the thermal atomic layer deposition of NiAl on itself. The slab was cut from the crystal at rev-vdW-DF2's lattice (a = 2.881 Å), and is 6.2 Å thick, with its lowest 50% of atoms held and Al and Ni outermost. In rev-vdW-DF2 it had the lowest surface energy of 8 endings of 5 low-index faces that aren't polar, each in its smallest cell, at chemical potentials midway between those of the film's equilibria with its two neighbouring solids. In rev-vdW-DF2's tests of this slab with Cl, CO and an adatom, a finer k-mesh than the energies' moved an energy of adsorption by up to 0.02 eV (1.2%), a wider cell (where the site was the same) by 0.01 eV (1.1%), and more held layers by 0.04 eV (2.9%), where the percentages are of those energies' mean size.", "method": "Plane-wave PAW DFT in our DFT code. rev-vdW-DF2 made the structures and vibrations, from starts that learned potentials proposed, and r²SCAN+rVV10, optB88-vdW and RPBE are single points on those structures. optB88-vdW is close kin to rev-vdW-DF2, so their agreement shows little. RPBE has no dispersion, so it binds large fragments too weakly, to the slab and to each other. A star marks what is adsorbed. Energies are electronic, with no zero-point energy unless they say so. PET-MAD ran with D3 dispersion. The slab is Al32Ni32, with its lowest 32 atoms held, in a cell of 0.94 nm² by 22.5 Å, with a dipole correction. Its k-mesh is 2×2 shifted for structures and 3×3 for energies, which are extrapolated from a Gaussian smearing of 0.2 eV. Each energy had a search for lower electronic states. rev-vdW-DF2's also tested for a magnet, and the other methods have spin only where it found one. In a bond or a structure the slab's atoms are marked (s) and the layer's (l), and z is from the slab's highest atom under the layer alone. Atoms count as bonded within 1.22 times the sum of their covalent radii plus 0.1 Å, and hollows of different stacking aren't told apart. Wavenumbers are with the slab held still, so by the reduced mass the stretch of a bond to one of its atoms is too low, by up to about half where that atom is much the lighter. The layer is held still too, so the stretch of a heavy atom's bond to one of its light atoms can be several times too low. The layer's copies are spectators, and whatever the equation names is added to them. Every structure has that same count, which stay whole on the slab but are arranged anew, and its energy is taken against the layer alone, as its own search arranged it, which needn't be the lowest way. What is added can squeeze the spectators into the rest of a small cell, which can cost more than on a wide face at this coverage. Only a metal atom that is added, bare or in a complex, may bond to spectators, and not if one of its ligands is their like. Any other bond to one counts as another species, and so as another step. Whether such a layer would form, or last at a process's temperature, isn't tested here.", "the_layer_alone_in_rev-vdW-DF2": {"copies_by_their_bonds": {"C to 1 Al and 2 Ni": 2, "C to 1 Al": 2, "C to 1 Al and 1 Ni": 1}}, "known_errors": ["Against 9 binding energies of H, O and small molecules on Ru, Rh and Ir, derived from measurements, the mean absolute error was 0.33 eV (29% of the mean size) in rev-vdW-DF2, 0.49 (43%) in r²SCAN+rVV10, 0.33 (29%) in optB88-vdW and 0.29 (25%) in RPBE. In rev-vdW-DF2, all of them were too strong. RPBE's error is mostly that of NH₃ and two alkanes, which it binds too weakly or not at all. In rev-vdW-DF2, 7 differences between them of over 0.2 eV (0.61 on average) were 25% off, and 100% had the right sign. So rev-vdW-DF2 missed our pass mark (0.2 eV and 25%, with differences under 50% off and 85% right in sign). Trends between faces are barely tested. No measured case had a halogen, a precursor or a large ligand, or was on Mo or a compound.", "In all 26 whole reactions that were checked against tabulated enthalpies (of metal halides, carbonyls and RuO₄), all four methods put the way from the gaseous precursor to the film too far uphill, by a mean 1.6 to 1.9 eV a molecule (47% to 57% of the mean size). Their spread doesn't show this error, and how it's shared among the steps is unknown.", "That check is of clean faces. Among spectators only two values were checked, water's binding among O on Ru and CO's barrier to burning among O on Rh (with 0.44 of a layer, against the measured 0.5), and the mean absolute error was 0.18 eV (20% of the mean size) in rev-vdW-DF2, 0.33 (37%) in r²SCAN+rVV10, 0.18 (21%) in optB88-vdW and 0.27 (30%) in RPBE. These are too few for a pass.", "A lower arrangement may exist. A fragment that is no step's reactant has seldom had such a start.", "Of 161 random states and tops on covered faces, a search twice as long from another seed found one lower by over 0.1 eV for 29 (18%), by 1.12 eV at most, and only a higher one for 25. It found one for 1 of the 2 that had none.", "In 14 random cases with no spin in the narrower cells, VASP's r²SCAN+rVV10 gave the saddles' heights over their two ends within 0.008 eV of this program's on average (1.0% of their mean size), and 0.04 eV at worst."], "search": "The learned potential PET-MAD relaxed 72 starts, and then 32 changes to the lowest. Some were set aside, as a spectator rose out of contact with the slab (15 starts); it bonded to a spectator (1 start); it broke up (1 start). Another learned potential relaxed the lowest again. DFT relaxed 4 of the proposed structures.", "reaction": "Al(solid) + CH4(g) → AlH(CH3)*", "its_energy_eV": {"covered": {"rev-vdW-DF2": -0.55, "r²SCAN+rVV10": -0.71, "optB88-vdW": -0.63, "RPBE": 0.0, "range": "0.71 eV, 150% of their mean size (0.16 eV without RPBE)", "signs": "too near zero to tell"}, "clean": {"rev-vdW-DF2": -0.49, "r²SCAN+rVV10": -0.67, "optB88-vdW": -0.54, "RPBE": -0.11}}, "rise_from_the_clean_face_eV": {"rev-vdW-DF2": -0.06, "r²SCAN+rVV10": -0.04, "optB88-vdW": -0.09, "RPBE": 0.11, "range": "0.20 eV, of values near zero (0.05 eV without RPBE)", "signs": "differ, but only by RPBE's"}, "in_rev-vdW-DF2": {"bonded": "Al to 2 Al and 2 Ni; H to 1 Ni", "bonded_on_the_clean_face": "Al to 2 Al and 2 Ni; H to 1 Ni", "bonds_to_the_slab_Å": {"Al1–Ni(s)": [2.32, 2.39], "Al1–Al(s)": [2.82, 2.84], "H6–Ni(s)": [1.56]}, "own_bonds_Å": {"Al1–C2": 1.96, "C2–H3": 1.1, "C2–H4": 1.1, "C2–H5": 1.1, "Al1–H6": 1.89}, "bader_charge_e": 0.58, "bader_charges_e": {"Al1": 1.75, "C2": -0.73, "H3": 0.0, "H4": 0.0, "H5": 0.01, "H6": -0.46}, "work_function_eV": {"the_layer_alone": 4.12, "with_it": 4.06}, "wavenumbers_cm-1": "54 62 92 146 187 246 464 613 639 646 810 1170 1395 1398 1627 2928 3000 3017", "to_the_nearest_spectators_Å": ["H6–H(l) 2.40", "Al1–H(l) 3.01", "H6–H(l) 3.26"], "structure_Å": "Al1 0.00 0.00 1.53; C2 -0.06 0.24 3.47; H3 -1.05 0.63 3.77; H4 0.70 0.96 3.81; H5 0.09 -0.71 4.00; H6 -1.39 -1.23 1.17; Al(s) 1.67 -1.38 -0.28; Al(s) -1.76 1.08 -0.42; Ni(s) -0.92 -1.22 -0.31; Ni(s) 0.79 0.99 -0.42; H(l) -3.68 -1.25 1.87; H(l) 0.56 -2.81 2.44; H(l) -3.02 -4.01 1.70"}, "run_times": ["a search for a fragment's layers with the learned potential PET-MAD (128 atoms): 3,520 s on 16 vCPUs (AMD EPYC).", "anneals by molecular dynamics, and relaxations with a learned potential, and not DFT (84 atoms): 90 s on one shared H100.", "relaxations with a learned potential, and not DFT, 2 runs (84 to 90 atoms): 2 s each on one shared H100.", "rev-vdW-DF2 relaxation of a slab in our DFT code, 9 runs (84 to 90 atoms): 40 to 213 s each on 16 vCPUs (AMD EPYC, Intel Xeon).", "rev-vdW-DF2 single point on a slab in our DFT code, with a search for lower electronic states, 3 runs (84 to 90 atoms): 45 to 150 s each on 16 vCPUs (AMD EPYC, Intel Xeon).", "a search for a fragment's poses with the learned potential PET-MAD (70 atoms): 159 s on 16 vCPUs (AMD EPYC).", "a search for a fragment's poses among spectators with the learned potential PET-MAD (90 atoms): 417 s on 16 vCPUs (AMD EPYC).", "r²SCAN+rVV10 single point on a slab in our DFT code, with a search for lower electronic states, 2 runs (84 to 90 atoms): 67 to 114 s each on 16 vCPUs (AMD EPYC).", "optB88-vdW single point on a slab in our DFT code, with a search for lower electronic states, 2 runs (84 to 90 atoms): 35 to 65 s each on 16 vCPUs (AMD EPYC, Intel Xeon).", "RPBE single point on a slab in our DFT code, with a search for lower electronic states, 2 runs (84 to 90 atoms): 24 to 61 s each on 16 vCPUs (AMD EPYC, Intel Xeon).", "rev-vdW-DF2 force constants of an adsorbate by finite differences in our DFT code (90 atoms): 612 s on 16 vCPUs (Intel Xeon)."]}